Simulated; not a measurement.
{"formula": "Sc4P3", "space_group": "R-3m", "property": "relaxed structure and formation energy", "method": {"name": "r²SCAN", "program": "dft", "known_error": "On compounds other than oxides and halides in our tests, it missed measured formation enthalpies by 0.06 eV per atom and volumes by 1.6% on average. Its competing phases and elements may have used any of our builds. Put on one zero, their energies agreed within 0.13 meV per atom in nine of ten, but about one magnetic run in fifty ended in another state."}, "notes": ["A learned potential took the relaxation's first steps, and DFT finished it. No distortion of lower symmetry was looked for, except any that an order of spins or orbitals brings, so the crystal may be unstable against one.", "The hull is built from a list of measured and predicted phases of these elements, in the same method. Most of those were relaxed by a learned potential and then loosely by DFT, which in a few left the potential's cell as it was.", "In our tests the cohesive energies of 22 transition metals missed by 0.4 eV per atom on average, and a compound carries its elements' errors in proportion.", "The states at the Fermi level are averaged over about 0.1 eV.", "A label such as Sc1 counts that element's sites, in the structure's order.", "The formation energy is relative to hcp Sc (ferromagnetic in r²SCAN, unlike the real metal; the moments lower that metal by about 40 meV per Sc atom) and black P (measured enthalpies usually start from red P or else from white P, which lies higher)."], "structure": {"cell": {"a": 3.752, "c": 34.983}, "sites": [["Sc", "6c", 0, 0, 0.1267], ["Sc", "6c", 0, 0, 0.3756], ["P", "3a", 0, 0, 0], ["P", "6c", 0, 0, 0.2455]], "relaxed_in": "r²SCAN", "before_relaxation": {"source": "a calculated one from the Alexandria database", "space_group": "R-3m", "cell": {"a": 3.756, "c": 34.668}, "sites": [["Sc", "6c", 0, 0, 0.1272], ["Sc", "6c", 0, 0, 0.3758], ["P", "3a", 0, 0, 0], ["P", "6c", 0, 0, 0.2452]]}}, "values": {"formation_energy_eV_per_atom": -1.43, "energy_above_hull_meV_per_atom": 72, "cohesive_energy_eV_per_atom": 5.18, "band_gap_eV": 0.0, "states_at_fermi_level_per_eV_per_atom": 0.31, "unenhanced_sommerfeld_coefficient_mJ_per_K2_per_mol_of_atoms": 0.73, "density_g_per_cm3": 3.19, "volume_Å3_per_atom": 20.31, "magnetic_order": "none", "dimensions_of_bonding": 3, "is_polar": false, "nearest_neighbours_Å": {"Sc–P": 2.56}, "neighbours": {"Sc1": "3 P at 2.56 Å and 12 Sc (3 at 3.54, 3 at 3.66 and 6 at 3.75 Å)", "Sc2": "6 P (3 at 2.62 and 3 at 2.69 Å) and 12 Sc (3 at 3.66, 3 at 3.67 and 6 at 3.75 Å) [ScP₆ octahedron]", "P1": "6 Sc at 2.62 Å", "P2": "6 Sc (3 at 2.56 and 3 at 2.69 Å)"}, "lowest_mixture_of_other_formulas": [{"formula": "Sc3P2", "space_group": "Pnma", "share_of_atoms": 0.714, "formation_energy_eV_per_atom": -1.425, "structure_is_from": "the Materials Project"}, {"formula": "ScP", "space_group": "Fm-3m", "share_of_atoms": 0.286, "formation_energy_eV_per_atom": -1.693, "structure_is_from": "the Materials Project"}], "energy_above_that_mixture_meV_per_atom": 72}, "notes_on_the_results": {"notes": ["Through its 3 P, Sc1 shares edges with 3 Sc, and corners with 9 Sc (Sc–P–Sc 94 to 176°). Through its 6 P, Sc2 shares edges with 12 Sc, and corners with 6 Sc (Sc–P–Sc 176 to 180°).", "Another structure of this formula, one from OQMD in space group I-43d, lies 29 meV per atom below the crystal. That structure has a formation energy of −1.458 eV per atom and 17.8 Å³ per atom, and is listed with 14 atoms in its primitive cell. On its own mesh of k-points, that structure's gap is zero in r²SCAN.", "No lower state came from starting with parallel spins."]}, "run_times": {"relaxation_and_ground_state": ["The learned potential PET-MAD, first guess at the structure, which DFT may not use (7 atoms): 10 s on 4 vCPUs (Intel Xeon).", "r²SCAN single point, 5 runs (7 atoms): from 4 s (256 k-points, light settings) to 7 s (784 k-points) on 4 vCPUs, summing to 29 s.", "r²SCAN relaxation (7 atoms, 338 k-points, 5 steps): 15 s on 4 vCPUs (Intel Xeon).", "r²SCAN single point with band energies (7 atoms, 432 k-points, bands at 160 k-points): 9 s on 4 vCPUs (AMD EPYC).", "Together these used 4.2 vCPU-minutes."]}}